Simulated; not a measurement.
{"formula": "AmVSiO5", "space_group": "P-1", "property": "electric field gradients and quadrupole couplings", "method": {"name": "r²SCAN+U (U = 1 eV on V)", "program": "dft", "known_error": "In our tests on 74 crystals, none a known magnet or with a U, 83 quadrupole couplings lay typically 10% from the measured ones, but small ones can be far off, and in four salts with nearly degenerate d orbitals Fe's Mössbauer splittings were mostly 1.6 to 3 times too large."}, "notes": ["The gradients are for atoms at rest. Vzz is the tensor's principal value of largest size. A coupling is the size of eQVzz/h, for the isotope's tabulated quadrupole moment Q (Stone, IAEA, INDC(NDS)-0833, 2021). A site's number counts its element's sites in the structure's order.", "Spin–orbit coupling is left out, which can move the gradients at and beside Am. In our tests it moved some heavy elements' by next to nothing, and Bi's in Bi₂Se₃ by over half.", "The gradients are those of the magnetic state, whose order, uneven filling of the orbitals or slight distortion can give a site a gradient or an asymmetry that the structure's symmetry forbids. Where it makes a site's atoms differ, the largest is given. An NQR line leaves out the hyperfine field of that order, which would split it.", "The remaining notes are on the crystal's structure and ground state.", "Nearly all the compounds of Am from which the hull is built are copies of like elements' compounds, so a missing competing phase is likelier than usual.", "A partly filled 5f shell has several states in r²SCAN, and a calculation can end in one that is up to 0.1 eV per atom above the lowest, with another gap and another ranking of the magnetic orders. In our tests against measurement, r²SCAN bound trivalent americium too weakly, by about 0.8 eV for each Am atom, and tetravalent by 0.4. So it can make americium divalent where it really isn't.", "The ground state's moments on americium are the spins alone, without the orbital moments that spin–orbit coupling brings. In trivalent americium, the usual kind, the orbital moment cancels the spin, so americium may really have no moment.", "r²SCAN puts the filled 5f levels of americium too high and the empty ones too low, so the real gap may be much wider than r²SCAN's, as it was by 1.5 to 2 eV in our tests of three dioxides.", "r²SCAN+U can choose the wrong magnetic order, or give one to a crystal that really has none."], "caution": "Some of these results are doubtful; see the notes after them.", "values": {"sites": {"Am": {"Vzz_1e21_V_per_m2": null}, "V1": {"Vzz_1e21_V_per_m2": 9.48, "asymmetry": 0.37, "Vzz_axis": "towards a neighbouring O", "isotope": "51V", "quadrupole_coupling_size_MHz": 11.9, "highest_NQR_line_MHz": 2.52}, "V2": {"Vzz_1e21_V_per_m2": 6.83, "asymmetry": 0.51, "Vzz_axis": "at 90° to its shortest bond (to O)", "isotope": "51V", "quadrupole_coupling_size_MHz": 8.58, "highest_NQR_line_MHz": 1.79}, "Si": {"Vzz_1e21_V_per_m2": 0.79, "asymmetry": 0.54}, "O1": {"Vzz_1e21_V_per_m2": -0.7, "asymmetry": 0.99, "isotope": "17O", "quadrupole_coupling_size_MHz": 0.433, "highest_NQR_line_MHz": 0.115}, "O2": {"Vzz_1e21_V_per_m2": 4.39, "asymmetry": 0.29, "isotope": "17O", "quadrupole_coupling_size_MHz": 2.72, "highest_NQR_line_MHz": 0.802}, "O3": {"Vzz_1e21_V_per_m2": 5.12, "asymmetry": 0.12, "isotope": "17O", "quadrupole_coupling_size_MHz": 3.17, "highest_NQR_line_MHz": 0.948}, "O4": {"Vzz_1e21_V_per_m2": 4.99, "asymmetry": 0.08, "isotope": "17O", "quadrupole_coupling_size_MHz": 3.09, "highest_NQR_line_MHz": 0.925}, "O5": {"Vzz_1e21_V_per_m2": 4.84, "asymmetry": 0.45, "isotope": "17O", "quadrupole_coupling_size_MHz": 3.0, "highest_NQR_line_MHz": 0.867}}}, "structure": {"cell": {"a": 5.521, "b": 5.597, "c": 6.996, "alpha": 105.05, "beta": 101.88, "gamma": 106.81}, "sites": [["Am", "2i", 0.3408, 0.6877, 0.2349], ["V", "1a", 0, 0, 0], ["V", "1b", 0, 0, 0.5], ["Si", "2i", 0.3143, 0.673, 0.7429], ["O", "2i", 0.0649, 0.9123, 0.2406], ["O", "2i", 0.0925, 0.6687, 0.8655], ["O", "2i", 0.2684, 0.3757, 0.5934], ["O", "2i", 0.3112, 0.8668, 0.6033], ["O", "2i", 0.3987, 0.2393, 0.081]], "relaxed_in": "r²SCAN+U (U = 1 eV on V)", "starting_structure": "a guess, made by putting other elements into another crystal's structure, with its cell estimated from like compounds, by learned potentials and a fit to DFT's volumes"}, "ground_state": {"method": "r²SCAN+U", "program": "dft", "energy_above_hull_meV_per_atom": 0, "magnetic_order": "antiferromagnetic"}, "notes_on_the_results": {"notes": ["In 10²¹ V/m², Vzz comes out as +43.3 (asymmetry 0.32) at Am. That isn't given as a value, since the f shell may be partly filled, and this calculation can't be relied on for which of its orbitals are filled.", "By Löwdin's projections, V1's d orbitals hold 3.23 electrons, and dxy + dx²−y² − (dxz + dyz)/2 − dz² is +0.33, with z along the axis of Vzz; V2's d orbitals hold 3.23 electrons, and dxy + dx²−y² − (dxz + dyz)/2 − dz² is +0.30, with z along the axis of Vzz. These counts move charge from anions to cations, so they compare only between sites with like neighbours, and to about 0.03 electron. A positive imbalance makes Vzz more positive, but uneven p orbitals, which aren't counted, often outweigh it.", "Where the asymmetry is near 1, Vzz's sign and axis say little.", "The remaining notes are on the crystal's structure and ground state.", "The crystal's relaxation began in space group C2/c with 16 atoms in the primitive cell, and didn't keep that symmetry.", "The electrons with a U may settle in several states, and this is the lowest that a search found in this cell."]}, "run_times": {"this_property": ["r²SCAN+U single point with electric field gradients (32 atoms, 120 k-points, spin-polarised): 1.7 min on 16 vCPUs (Intel Xeon).", "r²SCAN+U single point (32 atoms, 120 k-points, spin-polarised): 2.5 min on 16 vCPUs (Intel Xeon).", "Together these used 67 vCPU-minutes."]}}